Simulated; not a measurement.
{"formula": "Mn3As2", "space_group": "Cmc2_1", "property": "relaxed structure and formation energy", "method": {"name": "r²SCAN", "program": "dft", "known_error": "On magnetic metals in our tests, it missed measured formation enthalpies by 0.08 eV per atom and volumes by 2% on average. Its competing phases and elements may have used one too. Put on one zero, their energies agreed within 0.13 meV per atom in nine of ten, but about one magnetic run in fifty ended in another state."}, "notes": ["A learned potential took the relaxation's first steps, and DFT finished it. No distortion of lower symmetry was looked for, except any that an order of spins or orbitals brings, so the crystal may be unstable against one.", "The hull is built from a list of measured and predicted phases of these elements, in the same method. Most of those were relaxed by a learned potential and then loosely by DFT, which in a few left the potential's cell as it was.", "In our tests the cohesive energies of 22 transition metals missed by 0.4 eV per atom on average, and a compound carries its elements' errors in proportion.", "The states at the Fermi level are averaged over about 0.1 eV.", "A label such as Mn1 counts that element's sites, in the structure's order.", "The formation energy is relative to antiferromagnetic δ-Mn (lower in r²SCAN than its usual form) and black As (not its usual form).", "r²SCAN can give a metal moments that are too large, or that the real one lacks, and can choose the wrong order.", "r²SCAN's large moments on Mn made several metals' volumes over 5% too large in our tests."], "values": {"formation_energy_eV_per_atom": -0.401, "energy_above_hull_meV_per_atom": 29, "cohesive_energy_eV_per_atom": 3.49, "band_gap_eV": 0.0, "states_at_fermi_level_per_eV_per_atom": 0.22, "unenhanced_sommerfeld_coefficient_mJ_per_K2_per_mol_of_atoms": 0.51, "density_g_per_cm3": 6.09, "volume_Å3_per_atom": 17.15, "magnetic_order": "antiferromagnetic", "kind_of_order_is_decided_in_this_method": true, "net_moment_μB_per_formula_unit": 0.0, "dimensions_of_bonding": 3, "is_polar": true, "nearest_neighbours_Å": {"Mn–As": 2.44}, "neighbours": {"Mn1 and Mn5": "5 As at 2.50 to 2.68 Å and 7 Mn at 2.86 to 3.33 Å", "Mn2": "4 As (1 at 2.44, 2 at 2.50 and 1 at 2.52 Å) and 7 Mn at 2.86 to 3.04 Å [MnAs₄ tetrahedron, angles 95 to 121°]", "Mn3": "6 As at 2.59 to 2.84 Å and 2 Mn at 2.96 and 3.07 Å [MnAs₆ octahedron, angles 83 to 95°]", "Mn4": "5 As (1 at 2.57, 2 at 2.59 and 2 at 2.72 Å) and 4 Mn at 3.03 Å", "Mn6": "5 As (4 at 2.59 to 2.67 and 1 at 3.09 Å) and 7 Mn at 3.03 to 3.26 Å", "As1 and As3": "7 Mn at 2.44 to 2.67 Å", "As2": "8 Mn at 2.52 to 2.84 Å", "As4": "8 Mn (7 at 2.50 to 2.74 and 1 at 3.09 Å)"}, "lowest_mixture_of_other_formulas": [{"formula": "Mn4As3", "space_group": "C2/m", "share_of_atoms": 0.7, "formation_energy_eV_per_atom": -0.412, "structure_is_from": "the Materials Project"}, {"formula": "Mn2As", "space_group": "P4/nmm", "share_of_atoms": 0.3, "formation_energy_eV_per_atom": -0.364, "structure_is_from": "the Materials Project"}], "energy_above_that_mixture_meV_per_atom": -4}, "measured": ["Measured on Mn3As2 (C2/m): net moment 0.198 μB/atom (in a field of 10 kOe, at a low temperature, by magnetometry, on a powder).", "Measured on Mn3As2 (C2/m): saturation moment per atom 0.1938 μB (magnetometry)."], "structure": {"cell": {"a": 3.764, "b": 13.748, "c": 13.254}, "sites": [["Mn", "4a", 0, 0.0321, 0], ["Mn", "4a", 0, 0.1004, 0.3307], ["Mn", "4a", 0, 0.1765, 0.5823], ["Mn", "4a", 0, 0.2316, 0.8727], ["Mn", "4a", 0, 0.3743, 0.6699], ["Mn", "4a", 0, 0.428, 0.3052], ["As", "4a", 0, 0.0102, 0.6868], ["As", "4a", 0, 0.2526, 0.2254], ["As", "4a", 0, 0.3399, 0.4846], ["As", "4a", 0, 0.4004, 0.9553]], "relaxed_in": "r²SCAN", "before_relaxation": {"source": "a calculated one from the Materials Project", "space_group": "Cmc2_1", "cell": {"a": 3.429, "b": 13.052, "c": 12.873}, "sites": [["Mn", "4a", 0, 0.0304, 0], ["Mn", "4a", 0, 0.1089, 0.3262], ["Mn", "4a", 0, 0.1727, 0.5804], ["Mn", "4a", 0, 0.2333, 0.8658], ["Mn", "4a", 0, 0.3711, 0.6669], ["Mn", "4a", 0, 0.4418, 0.3196], ["As", "4a", 0, 0.0097, 0.6837], ["As", "4a", 0, 0.2651, 0.2177], ["As", "4a", 0, 0.3379, 0.4848], ["As", "4a", 0, 0.4029, 0.955]]}}, "notes_on_the_results": {"notes": ["Through its 4 to 6 As, each Mn shares faces with 0 to 2 Mn, edges with 8 to 11 Mn, and corners with 11 to 18 Mn (Mn–As–Mn 93 to 160°).", "The crystal lies 29 meV per atom above another structure of this formula, one from our own calculations in space group Ibam. That structure has a formation energy of −0.430 eV per atom and 20.8 Å³ per atom, and is listed with 10 atoms in its primitive cell. On its own mesh of k-points, that structure's gap is 1.0 eV in r²SCAN (a full calculation may find another magnetic order, and a gap that differs by about 1 eV).", "It has no gap, as the valence and conduction bands overlap, by at least 0.24 eV."]}, "run_times": {"relaxation_and_ground_state": ["r²SCAN single point, 53 runs (spin-polarised): from 36 s (20 atoms, 96 k-points, light settings) to 4.0 min (40 atoms, 48 k-points, light settings) on 4 vCPUs, summing to 77 min.", "r²SCAN single point, 27 runs (spin-polarised): from 13 s (20 atoms, 96 k-points, light settings) to 1.7 min (40 atoms, 48 k-points, light settings) on 16 vCPUs, summing to 15 min.", "r²SCAN single point, 2 runs (spin-polarised): 6 s (20 atoms, 324 k-points) and 7 s (40 atoms, 162 k-points) on one H100 GPU.", "r²SCAN relaxation, 4 runs (spin-polarised): from 2.2 min (20 atoms, 180 k-points, 6 steps) to 5.5 min (40 atoms, 56 k-points, 7 steps) on 16 vCPUs, summing to 13 min.", "r²SCAN relaxation, 4 runs (spin-polarised): from 7 s (20 atoms, 180 k-points, 6 steps) to 7 s (20 atoms, 180 k-points, 7 steps) on one H100 GPU, summing to 28 s.", "r²SCAN single point with band energies, 2 runs (40 atoms, 162 k-points, spin-polarised): 8 s (bands at 14 k-points) and 11 s (bands at 74 k-points) on one H100 GPU.", "r²SCAN single point with band energies (40 atoms, 162 k-points, bands at 11 k-points, spin-polarised): 2.7 min on 16 vCPUs (Intel Xeon).", "Together these used 13 vCPU-hours and 60 s of an H100."]}}